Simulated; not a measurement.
{"formula": "InGaAl2O6", "space_group": "C2/c", "property": "electronic permittivity and Born charges", "method": {"name": "HSE06 perturbation theory, with the ions held, on the structure from r²SCAN", "program": "dft", "known_error": "In our tests of HSE06 on 19 crystals without moments, the electronic permittivity was typically 2% from the measured one, and at worst 35% too low."}, "notes": ["Those differ slightly, which adds to the error of any difference between the runs, and can by itself fail a check.", "The indices and the reflectance, at normal incidence, hold well below the gap and above the vibrations, and the polarisability is by Clausius and Mossotti's relation. A single permittivity is a mean over directions, and the single index and the reflectance follow from the mean electronic permittivity. The principal indices are listed lowest first, and the birefringence is their spread.", "Tensors have x along a and y in the plane of a and b, and a Born tensor is that of the atom at its site's listed position, with a row for each direction of the field. An element's sites are numbered in the structure's order.", "The structure's stability wasn't tested in HSE06.", "The remaining notes are on the crystal's structure and ground state.", "The gap of an oxide of Zn, Cd, In or tetravalent Sn in r²SCAN is often half the real one."], "caution": "Some of these results are doubtful; see the notes after them.", "values": {"electronic_permittivity": 3.21, "refractive_index": 1.79, "principal_refractive_indices": [1.746, 1.776, 1.848], "birefringence": 0.102, "reflectance_below_the_gap": 0.08, "electronic_polarisability_Å3_per_formula_unit": 11.7, "electronic_permittivity_tensor": [[3.09, 0, -0.12], [0, 3.15, 0], [-0.12, 0, 3.37]], "born_charges_e": [{"site": "In", "mean": 3.3, "tensor": [[2.96, 0, -0.39], [0, 3.36, 0], [-0.48, 0, 3.59]]}, {"site": "Ga", "mean": 2.65, "tensor": [[2.42, 0, -0.3], [0, 2.55, 0], [-0.23, 0, 2.98]]}, {"site": "Al", "mean": 2.82, "tensor": [[3.16, 0.14, 0.29], [-0.07, 2.69, 0.05], [0.24, 0.04, 2.62]]}, {"site": "O1", "mean": -1.9, "tensor": [[-1.52, -0.29, 0.15], [-0.3, -2.25, -0.32], [0.13, -0.24, -1.93]]}, {"site": "O2", "mean": -1.92, "tensor": [[-2.12, 0.12, -0.03], [0, -1.61, -0.35], [0.02, -0.35, -2.03]]}, {"site": "O3", "mean": -1.98, "tensor": [[-2.2, 0.04, -0.07], [0, -1.79, -0.03], [-0.03, 0.01, -1.96]]}]}, "structure": {"cell": {"a": 8.796, "b": 10.137, "c": 5.746, "beta": 115.26}, "sites": [["In", "4e", 0, 0.1039, 0.25], ["Ga", "4e", 0, 0.8022, 0.25], ["Al", "8f", 0.1332, 0.4234, 0.1808], ["O", "8f", 0.109, 0.252, 0.0839], ["O", "8f", 0.1161, 0.4431, 0.4733], ["O", "8f", 0.1305, 0.073, 0.6706]], "relaxed_in": "r²SCAN", "starting_structure": "a calculated one from the Alexandria database"}, "ground_state": {"method": "r²SCAN", "program": "dft", "energy_above_hull_meV_per_atom": 104, "magnetic_order": "none"}, "notes_on_the_results": {"notes": ["The field's k-mesh was a little too coarse. So HSE06's response is corrected by two thirds of the change that r²SCAN shows from that mesh to a converged one, since HSE06's electronic permittivity changed by about that share in our tests. Uncorrected, the mean electronic permittivity is 3.19."]}, "run_times": {"this_property": ["HSE06 single point (20 atoms, 24 k-points): 14 s on 16 vCPUs (AMD EPYC).", "HSE06 DFPT permittivity and Born charges with their ground state (20 atoms, 24 k-points): 16 min on 16 vCPUs (AMD EPYC).", "r²SCAN DFPT permittivity and Born charges with their ground state (20 atoms, 24 k-points): 52 s on 16 vCPUs (AMD EPYC).", "r²SCAN DFPT permittivity and Born charges with their ground state (20 atoms, 75 k-points, further k-points of its own for the field's response): 4 s on one H100 GPU.", "Together these used 4.6 vCPU-hours and 4 s of an H100."]}}